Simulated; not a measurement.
{"formula": "SrO", "space_group": "Fm-3m", "property": "point defect", "of": {"defect": "Y on Sr's site"}, "method": {"name": "HSE06 supercell at one k-point, with the atoms held where r²SCAN left them after a search in PBEsol, and corrected for its size", "program": "VASP 6.6.1, with our DFT code for the band gap and the permittivities, and pydefect 0.10.1 for the correction", "known_error": "Twenty donors' levels were 0.13 eV from measured ones on average, but the eight deeper than 0.1 eV were 0.3 off and the worst 1.2."}, "notes": ["Charges from +1 to −1 were calculated, in a supercell of 54 atoms whose images lie 10.9 Å apart. There, at one mean-value k-point, away from Γ, VASP relaxed seven defect structures with PBEsol, and then, with r²SCAN, the best at each charge that the defect held. A relaxation stops, often at its first step in the second functional, once it is predicted to gain under 4 meV more in the first or 8 meV in the second, and that gain is counted. One that runs out of steps may have up to 50 meV left. The size correction (after Kumagai and Oba) uses a static permittivity of 17.0.", "A DX centre isn't ruled out, since the search has missed that deep state of charge −1 in other such donors. Only the nearest neighbours are listed, so longer bonds may be left out.", "The remaining notes are on the crystal's structure and ground state.", "The gap in r²SCAN is typically 20 to 30% too narrow, by our tests."], "caution": "Some of these results are doubtful; see the notes after them.", "values": {"host_band_gap_eV": 4.8, "stable_charges": [1, 0], "transition_levels": [{"charges": "+1/0", "above_valence_band_eV": 4.77, "below_conduction_band_eV": 0.02, "kind": "shallow donor"}]}, "structure": {"cell": {"a": 5.16}, "sites": [["Sr", "4a", 0, 0, 0], ["O", "4b", 0.5, 0.5, 0.5]], "relaxed_in": "r²SCAN", "starting_structure": "a measured one from the Crystallography Open Database"}, "ground_state": {"method": "r²SCAN", "program": "our DFT code", "energy_above_hull_meV_per_atom": 0, "magnetic_order": "none"}, "notes_on_the_results": {"notes": ["VASP then ran HSE06 on two of the defect's structures and on the perfect cell, with the atoms held. Those are the states that were stable in r²SCAN or might become so, and the hybrid hasn't tested any other charge. The valence-band top is the perfect cell's highest level, moved by r²SCAN's step from its k-point to the true top, and the gap of 4.8 eV is HSE06's by our DFT code.", "As the Fermi level rises through the gap, the defect's charge goes from +1 to 0. (+1/0) is shallow: no deeper state of its electron was found, and a hydrogen-like model with a calculated band mass of 0.51 free-electron masses binds it by roughly 0.024 eV. No negative state was found to be stable in the gap.", "Counting from the valence-band top, the study from r²SCAN's energies, in the same gap, has (+1/0) shallow, about 0.024 eV from the conduction-band bottom by a hydrogen-like model.", "At a charge of +1, it has 6 O at 2.36 Å, where Sr had 6 O at 2.58 Å.", "In HSE06 some of the charge is in a band at a charge of 0, so that state is left out.", "These further numbers aren't settled. A state at a charge of 0 isn't counted, since some of the charge is in a band. If it is counted, then by HSE06's own states, at +1 and 0, (+1/0) lies 0.07 eV inside the conduction band. The energy of so spread an electron depends on the cell. At its one k-point, the perfect crystal's lowest empty level lies 0.40 eV above the conduction-band bottom, and the electron gains up to 0.14 eV by exchange with itself.", "A shallow level's depth isn't the hybrid's own, since the model takes its mass and permittivity from the study in r²SCAN. HSE06 often makes so wide a gap too narrow, by a few tenths of an eV or, in the widest, by over 2 eV, so levels may lie further from one edge or both than is given, and one just inside the true gap may be missed.", "The remaining notes are on the crystal's structure and ground state.", "Learned potentials relaxed some other structures of this formula and put them higher, and DFT didn't calculate them, so one may still be lower."]}, "run_times": {"this_property": ["Our DFT code, r²SCAN single point (2 atoms, 7×7×7 k-mesh): 2 s on 4 vCPUs (AMD EPYC).", "Our DFT code, HSE06 single point with band energies (2 atoms, 5×5×5 k-mesh, bands at 2 k-points): 4 s on 16 vCPUs (AMD EPYC).", "Our DFT code, r²SCAN single point with band energies (2 atoms, 8×8×8 k-mesh, bands at 4 k-points): 2 s on 4 vCPUs (AMD EPYC).", "Our DFT code, r²SCAN DFPT Γ-point phonons, permittivity and Born charges with their ground state (2 atoms, 7×7×7 k-mesh, 7×7×7 k-mesh for the density and further k-points of its own for the field's response): 7 s on 4 vCPUs (AMD EPYC).", "pydefect, finite-size charge corrections, 7 runs: 2 to 3 s each on 4 vCPUs, summing to 16 s.", "Its runs, timed or not, include those on the perfect crystal, and the semilocal search for the defect's structures."]}}